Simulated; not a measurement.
{"formula": "YAu6Zn6", "space_group": "P6/mmm", "property": "plasma frequency and Fermi velocity", "method": {"name": "r²SCAN", "program": "The DFT code and BoltzTraP2 26.3.1", "known_error": "In our tests on 28 metals, its plasma frequencies missed the measured ones by 13% in the median and were mostly too high, most of all in the magnets Fe and FeSn, at 1.7 and 2.6 times the measured."}, "notes": ["BoltzTraP2 interpolated the bands from 512 irreducible k-points. The sums over the Fermi surface are at 300 K, without spin–orbit coupling. The plasma frequency is Drude's, unscreened. All electrons are taken to have one mean free path λ, which isn't calculated. Correlations that make electrons heavier are left out."], "structure": {"cell": {"a": 5.299, "c": 8.908}, "sites": [["Y", "1a", 0, 0, 0], ["Au", "2c", "1/3", "2/3", 0], ["Au", "2d", "1/3", "2/3", 0.5], ["Au", "2e", 0, 0, 0.3352], ["Zn", "6i", 0.5, 0, 0.2511]], "relaxed_in": "r²SCAN", "starting_structure": "a calculated one from the Alexandria database"}, "values": {"plasma_frequency_eV": 4.72, "rms_fermi_velocity_1e5_m_per_s": 7.92, "resistivity_times_mean_free_path_1e-16_ohm_m2": 18.5, "lowest_plasma_frequency_eV": 4.44, "highest_plasma_frequency_eV": 5.22, "resistivity_times_mean_free_path_along_best_axis_1e-16_ohm_m2": 16.4, "resistivity_times_mean_free_path_along_worst_axis_1e-16_ohm_m2": 19.8}, "ground_state": {"method": "r²SCAN", "program": "dft", "energy_above_hull_meV_per_atom": 0, "magnetic_order": "none"}, "notes_on_the_results": {"notes": ["The plasma frequency is 4.44 eV in the ab plane and 5.22 along c, with a root mean square of 4.72. On their own k-mesh, these sums have 0.23 states per eV and atom at the Fermi level.", "The resistivity times λ is 19.8 × 10⁻¹⁶ Ω m² in the ab plane and 16.4 along c, with a harmonic mean of 18.5."]}, "run_times": {"this_property": ["r²SCAN single point with band energies (13 atoms, 320 k-points, bands at 48 k-points): 26 s on 4 vCPUs (AMD EPYC).", "r²SCAN single point with band energies, 6 runs (13 atoms, 320 k-points): from 13 s (bands at 100 k-points) to 29 s (bands at 320 k-points) on 16 vCPUs (AMD EPYC), summing to 2.2 min.", "BoltzTraP2, band interpolation and Boltzmann transport, 4 runs (13 atoms, 5 bands): from 8 s (48 irreducible k-points) to 11 s (512 irreducible k-points) on 4 vCPUs (AMD EPYC), summing to 35 s.", "Together these used 39 vCPU-minutes."]}}